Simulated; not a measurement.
{"formula": "Mg3NiO4", "space_group": "Pm-3m", "property": "lattice thermal conductivity", "of": {"temperature_K": 300}, "method": {"name": "the phonons' Boltzmann equation with three-phonon, four-phonon and isotope scattering but none by spins, and wave-like tunnelling between branches, on forces from r²SCAN+U", "program": "The DFT code, phono3py 4.13 and FourPhonon 1.3, with our own scripts for the force constants", "known_error": "In our test of r²SCAN near 300 K on 44 crystals that are bonded in three dimensions, it lay typically 13% above single crystals' measured values and 50% above polycrystals', and one in ten was off by a factor of 2. None of those was a metal or a magnet, or held hydrogen."}, "notes": ["The crystal is taken as perfectly ordered, and any mixing of its elements on one kind of site, as in a solid solution, would usually lower the conductivity, and greatly if their masses differ widely.", "The conductivity is a mean over directions, for the perfect lattice as it is at 0 K, whether or not that survives to this temperature.", "The force constants were fitted to the forces in 32 randomly displaced supercells, with Born charges found by perturbation theory with PBEsol+U, on the crystal as relaxed in that, with a U of 6.2 eV on Ni.", "The forces are those of the antiferromagnetic state that was calculated, at 0 K. Heat that the spins carry is left out, and so is their scattering of phonons. That scattering would lower the lattice's part, above all where the spins are disordered. In our test at 300 K, MnF₂, MnO and MnTe, and NiO and Fe₂O₃ with a U, came out at 0.7 to 1.4 times their measured conductivities, but Cr₂O₃ at 3.4 times.", "The strongest bonds set the cubic forces' share, which says little of a loosely held atom.", "The carriers' medians are weighted by the heat that each mode carries, and that of the free path needn't be the product of the other two. These medians follow whichever modes still carry the heat, so more scattering can raise them.", "Branches are counted from the lowest at each wavevector.", "The phonons' mesh has 1,331 wavevectors, and a listed mode's share of the heat is that of all its equivalent wavevectors together. The modes nearest Γ also stand for the longer waves that the mesh misses, so their shares, and those of the lowest frequencies, depend on the mesh.", "Tunnelling between branches is in the conductivity, and is left out of the shares of the heat and of the medians.", "The grains' walls are taken to scatter every phonon.", "An element's sites are numbered in the order in which the structure lists them.", "The heat capacity and the diffusivity too are the vibrations' alone.", "Wavevectors q are in the reciprocal axes of the conventional cell.", "The remaining notes are on the crystal's structure and ground state.", "In our tests on oxides of divalent Mn or Ni, the gap in r²SCAN with a U was mostly too narrow, by up to 1.8 eV.", "r²SCAN+U can choose the wrong magnetic order, or give one to a crystal that really has none."], "values": {"conductivity_W_per_m_K": 38, "isotopically_pure_conductivity_W_per_m_K": 40, "conductivity_in_100_nm_grains_W_per_m_K": 16, "frequency_below_which_heat_is_carried_in_100_nm_grains_cm-1": {"50%": 199, "90%": 408}, "percent_of_heat_by_the_lowest_three_branches_in_100_nm_grains": 53, "lattice_thermal_diffusivity_mm2_per_s": 11, "isochoric_heat_capacity_MJ_per_m3_K": 3.38, "heat_carriers": {"median_free_path_nm": 200, "median_speed_km_per_s": 5.2, "median_lifetime_ps": 35, "percent_of_heat_capacity_that_carries_half_the_heat": 0.34}, "frequency_below_which_heat_is_carried_cm-1": {"50%": 88, "90%": 334}, "percent_of_heat_by_frequency_cm-1": {"0 to 50": 26, "50 to 100": 29, "100 to 150": 15, "150 to 200": 7, "200 to 250": 4, "250 to 300": 5, "300 to 350": 6, "350 to 400": 3, "over 400": 5}, "percent_of_heat_by_branch": {"1": 23, "2": 45, "3": 11, "4": 3, "5": 1, "6": 2, "7 to 24": 16}, "modes_that_carry_the_most_heat": [{"branch": 1, "at": "q = (1/11, 0, 0)", "equivalent_wavevectors": 6, "frequency_cm-1": 40, "speed_km_per_s": 5.5, "lifetime_ps": 350, "percent_of_heat": 13.2}, {"branch": 2, "at": "q = (1/11, 0, 0)", "equivalent_wavevectors": 6, "frequency_cm-1": 40, "speed_km_per_s": 5.5, "lifetime_ps": 350, "percent_of_heat": 13.2}, {"branch": 2, "at": "q = (1/11, 1/11, 0)", "equivalent_wavevectors": 12, "frequency_cm-1": 57, "speed_km_per_s": 5.5, "lifetime_ps": 160, "percent_of_heat": 10.5}, {"branch": 2, "at": "q = (2/11, 1/11, 0)", "equivalent_wavevectors": 24, "frequency_cm-1": 89, "speed_km_per_s": 5.2, "lifetime_ps": 63, "percent_of_heat": 5.7}, {"branch": 3, "at": "q = (1/11, 1/11, 0)", "equivalent_wavevectors": 12, "frequency_cm-1": 90, "speed_km_per_s": 8.5, "lifetime_ps": 24, "percent_of_heat": 3.5}, {"branch": 2, "at": "q = (3/11, 1/11, 0)", "equivalent_wavevectors": 24, "frequency_cm-1": 121, "speed_km_per_s": 4.7, "lifetime_ps": 36, "percent_of_heat": 2.3}, {"branch": 3, "at": "q = (1/11, 1/11, 1/11)", "equivalent_wavevectors": 8, "frequency_cm-1": 111, "speed_km_per_s": 8.4, "lifetime_ps": 23, "percent_of_heat": 2.0}, {"branch": 2, "at": "q = (2/11, 0, 0)", "equivalent_wavevectors": 6, "frequency_cm-1": 79, "speed_km_per_s": 5.2, "lifetime_ps": 87, "percent_of_heat": 2.0}], "heat_capacity_weighted_anharmonic_linewidth_percent_of_frequency": 0.88, "cubic_forces_at_classical_thermal_displacements_percent_of_harmonic": 15, "four_phonon_percent_of_heat_carrying_phonons_scattering": 6, "tunnelling_percent_of_conductivity": 2}, "structure": {"cell": {"a": 4.201}, "sites": [["Mg", "3c", 0, 0.5, 0.5], ["Ni", "1a", 0, 0, 0], ["O", "1b", 0.5, 0.5, 0.5], ["O", "3d", 0.5, 0, 0]], "relaxed_in": "r²SCAN+U (U = 2.4 eV on Ni)", "starting_structure": "a calculated one from the Materials Project"}, "ground_state": {"method": "r²SCAN+U", "program": "dft", "energy_above_hull_meV_per_atom": 0, "magnetic_order": "antiferromagnetic"}, "notes_on_the_results": {"notes": ["The conductivity would be 7% higher without four-phonon scattering, and unchanged in the relaxation-time approximation.", "Our own correction for the longest sound waves, which phono3py's mesh samples poorly, gives 18% of the conductivity.", "Tunnelling isn't calculated again for the mean values without four-phonon scattering, with one isotope of each element and in grains, but is held at 0.63 W/(m K).", "By the fitted force constants, the lowest optical mode at Γ is 227 cm⁻¹, with 56% of its kinetic energy on Ni, 30% on Mg and 14% on O; and the lowest mode of the waves that double the cell, at X, is 170 cm⁻¹, moving the atoms mostly across the wavevector, with 73% of its kinetic energy on Ni, 15% on O (15% on O2) and 12% on Mg.", "A separate calculation of its harmonic spectrum, by frozen waves, found no imaginary mode at its own wavevectors."]}, "run_times": {"this_property": ["Drawing of randomly displaced supercells: 1 s on 4 vCPUs (AMD EPYC).", "r²SCAN+U single point, 18 runs (spin-polarised): from 18 s (48 atoms, 2×2×2 k-mesh) to 1.9 min (80 atoms, 4 k-points) on 4 vCPUs, summing to 16 min.", "r²SCAN+U single point, 17 runs (spin-polarised): from 8 s to 31 s (both of those: 64 atoms, 4 k-points) on 16 vCPUs, summing to 4.7 min.", "r²SCAN+U single point (80 atoms, 2×2×2 k-mesh, spin-polarised): 4 s on one H100 GPU.", "PBEsol+U single point, 2 runs (16 atoms, spin-polarised): 6 s (7×7×7 k-mesh) and 8 s (4×4×4 k-mesh) on 4 vCPUs.", "PBEsol+U relaxation (16 atoms, 4×4×4 k-mesh, spin-polarised, 4 steps): 6 s on 4 vCPUs (AMD EPYC 9R45).", "PBEsol+U single point with band energies, 3 runs (16 atoms, 7×7×7 k-mesh, spin-polarised): from 9 s (bands at 34 k-points) to 12 s (bands at 17 k-points) on 4 vCPUs, summing to 32 s.", "PBEsol+U DFPT permittivity and Born charges with their ground state (16 atoms, 4×4×4 k-mesh, 6×6×6 k-mesh for the field's response in a reduced basis, spin-polarised): 29 s on one H100 GPU.", "phono3py and FourPhonon, phonon Boltzmann transport with three-phonon scattering and randomly sampled four-phonon processes, after a fit of force constants to given forces (8 atoms, 1,331 three-phonon q-points): 92 s on 16 vCPUs (AMD EPYC).", "Together these used 2.8 vCPU-hours and 32 s of an H100."]}}